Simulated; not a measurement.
{"formula": "USbAs", "space_group": "P4/nmm", "property": "orbital make-up of the electronic states", "method": {"name": "r²SCAN, with Löwdin's projections of the states", "program": "our DFT code", "known_error": "In our tests on 61 crystals, our DFT code and VASP agreed within 0.05 eV on a centre and 1 point on a share nine times in ten, but another choice of orbitals often changes a share by 10 to 60% of itself, and typically moves a centre by 0.1 eV, or by 0.3 for an early metal's d and 0.7 for a metal's p."}, "notes": ["Our DFT code projects the states on free atoms' orbitals, made orthogonal by Löwdin's method, and our own script averages over energy, so counts and shares are approximate.", "A shell's centre is the mean energy of the middle 80% of its filled states, over all its element's atoms, and its marks are the means around their 10% and 90% points. Its count includes its share of the bonds, so a formally empty shell has one too.", "Energies are from the Fermi level, and states are counted down to −12 eV, or −17 for U 6d, Sb 5s, Sb 5p, As 4s and As 4p. A shell may have gaps between its marks, so its centre is a mean and needn't be a level. Weight in a distant band can pull a mark far out, and the centre too.", "In reality the 5f states of U are much changed by spin–orbit coupling and by correlation, which are left out, so their figures are only a rough guide.", "Densities of states are of both spins, and are converged to about 5%, except beside narrow peaks and in dips. Those at the Fermi level are averaged over about 0.1 eV, so beside a steep edge they take in its tail.", "The rest of the states lies in shells that aren't named, such as most elements' outer s, or in no orbital, as between the atoms. Most metals' empty p shells aren't projected on, so their neighbours' counts and shares take in part of that weight.", "The d shell of U is wide enough to take in part of the neighbours' states, so its weight in the filled states and at the Fermi level can be too high.", "These states are calculated without spin–orbit coupling, which would split Sb 5p.", "The remaining notes are on the crystal's structure and ground state.", "A partly filled 5f shell has several states in r²SCAN, and a calculation can end in one that is up to 0.1 eV per atom above the lowest, with another gap and another ranking of the magnetic orders. In our tests, r²SCAN's volumes for metals with moments on uranium ran from 4% too small to 7% too large.", "DFT can miss strong correlation in the 5f bands of uranium, so the real states at the Fermi level may be quite different.", "r²SCAN can give a metal moments that are too large, or that the real one lacks, and can choose the wrong order."], "caution": "The crystal's structure or ground state is in some doubt; see the notes after the results.", "structure": {"origin_choice": 2, "cell": {"a": 4.16, "c": 8.615}, "sites": [["U", "2c", 0.25, 0.25, 0.3025], ["Sb", "2a", 0.75, 0.25, 0], ["As", "2c", 0.25, 0.25, 0.6398]], "relaxed_in": "r²SCAN", "starting_structure": "a measured one from the Crystallography Open Database"}, "values": {"filled_shells": {"U 6d": {"electrons_per_atom": 2.6, "centre_eV": null, "lower_mark_eV": null, "upper_mark_eV": -1.2}, "U 5f": {"electrons_per_atom": 2.9, "centre_eV": -0.84, "lower_mark_eV": -2.1, "upper_mark_eV": -0.3}, "Sb 5s": {"electrons_per_atom": 1.6, "centre_eV": -9.49, "lower_mark_eV": -12.1, "upper_mark_eV": -4.0}, "Sb 5p": {"electrons_per_atom": 3.2, "centre_eV": null, "lower_mark_eV": null, "upper_mark_eV": -1.0}, "As 4s": {"electrons_per_atom": 1.5, "centre_eV": -10.32, "lower_mark_eV": -10.8, "upper_mark_eV": -9.1}, "As 4p": {"electrons_per_atom": 3.5, "centre_eV": -2.35, "lower_mark_eV": -4.0, "upper_mark_eV": -1.0}}, "states_at_the_fermi_level_per_eV_per_atom": 0.29, "mean_states_per_eV_per_atom_in_ranges_from_the_fermi_level": {"−1.5 to 0 eV": 0.95, "−0.3 to 0 eV": 0.52, "0 to 0.3 eV": 0.53, "0 to 1.5 eV": 1.3}, "shares_at_the_fermi_level_percent": {"U 5f": 59, "Sb 5p": 19, "U 6d": 9, "As 4p": 8, "Sb 5s": 4, "the rest": 2}, "states_at_the_fermi_level_per_eV_per_atom_of_its_element": {"U 6d": 0.078, "U 5f": 0.5, "Sb 5s": 0.032, "Sb 5p": 0.16, "As 4s": 0.001, "As 4p": 0.066}}, "ground_state": {"method": "r²SCAN", "program": "our DFT code", "energy_above_hull_meV_per_atom": 23, "magnetic_order": "antiferromagnetic"}, "notes_on_the_results": {"notes": ["Part of U 6d lies far down, among the s bands, which pull its lower mark down to −10.2 eV, and can pull its centre too, which comes out at −3.54 eV, so neither is given as a value.", "Part of Sb 5p lies far down, among the s bands, which pull its lower mark down to −7.9 eV, and can pull its centre too, which comes out at −3.38 eV, so neither is given as a value.", "Within 1.5 eV of the Fermi level the density of states, per eV and atom and averaged over about 0.1 eV, is highest (2.09) at +1.35 eV. Within 1.5 eV of the Fermi level it is lowest (0.29) at the Fermi level.", "The remaining notes are on the crystal's structure and ground state.", "The ground state's moments on uranium are the spins alone, without the orbital moments that spin–orbit coupling brings. The real moments on uranium, and their order, may be quite different, and in many such metals they vanish.", "In its magnetic order, a distortion strains the crystal by up to 0.8% and shifts atoms by up to 0.05 Å, which is averaged out in the structure that is given."]}, "run_times": {"this_property": ["Our DFT code, r²SCAN single point with density of states (12 atoms, 180 k-points, 1,024-point k-mesh for the density of states, spin-polarised): 1.7 min on 16 vCPUs (AMD EPYC)."]}}